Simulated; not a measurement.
{"formula": "Sr2MgWO6", "space_group": "I4/m", "property": "point defect", "of": {"defect": "Mg on Sr's site"}, "method": {"name": "DD-RSH-CAM supercell at one k-point, with the atoms held where r²SCAN left them after a search in PBEsol, and corrected for its size", "program": "VASP 6.6.1, with our DFT code for the band gap and the permittivities, and pydefect 0.10.1 for the correction", "known_error": "This sort of defect wasn't checked systematically, but donors' levels deeper than 0.1 eV were 0.4 eV from measured ones on average, and anion vacancies' 0.2 eV."}, "notes": ["Charges from +4 to −2 were calculated, in a supercell of 60 atoms whose images lie 9.7 Å apart. There, at one mean-value k-point, away from Γ, VASP relaxed 23 defect structures with PBEsol, and then, with r²SCAN, the best at each charge that the defect held. A relaxation stops, often at its first step in the second functional, once it is predicted to gain under 4 meV more in the first or 8 meV in the second, and that gain is counted. One that runs out of steps may have up to 50 meV left. The size correction (after Kumagai and Oba) uses a static permittivity of 19 to 22 by axis.", "An electron that might trap itself beside it wasn't sought. This Mg has no valence electron left to give once the defect's charge is 0, so at +2 the further holes are on the host's atoms. Only the nearest neighbours are listed, so longer bonds may be left out.", "The remaining notes are on the crystal's structure and ground state.", "In a wide-gap oxide of Ti, V, Nb, Ta, Mo or W, the gap in r²SCAN is typically 0 to 15% below the measured edge of absorption, by our tests."], "caution": "Some of these results are doubtful; see the notes after them.", "values": {"host_band_gap_eV": 5.75, "stable_charges": [2, 0, -1], "transition_levels": [{"charges": "+2/0", "above_valence_band_eV": 1.88, "below_conduction_band_eV": 3.87}, {"charges": "0/-1", "above_valence_band_eV": 5.04, "below_conduction_band_eV": 0.71}]}, "structure": {"cell": {"a": 5.57, "c": 7.971}, "sites": [["Sr", "4d", 0, 0.5, 0.25], ["Mg", "2a", 0, 0, 0], ["W", "2b", 0, 0, 0.5], ["O", "4e", 0, 0, 0.259], ["O", "8h", 0.2238, 0.2946, 0]], "relaxed_in": "r²SCAN", "starting_structure": "a calculated one from the Materials Project"}, "ground_state": {"method": "r²SCAN", "program": "our DFT code", "energy_above_hull_meV_per_atom": 0, "magnetic_order": "none"}, "notes_on_the_results": {"notes": ["VASP then ran DD-RSH-CAM on four of the defect's structures and on the perfect cell, with the atoms held. Those are the states that were stable in r²SCAN or might become so, and the hybrid hasn't tested any other charge. The valence-band top is the perfect cell's highest level, moved by r²SCAN's step from its k-point to the true top, and the gap of 5.8 eV is DD-RSH-CAM's by our DFT code. These values leave out spin–orbit coupling, which narrows the ground state's gap by 0.02 eV. DD-RSH-CAM's share of exact exchange falls from 100% at short range to 25% at long range, which is the inverse of the crystal's electronic permittivity, and is half way between at 0.3 Å. Where a band edge is made of d levels whose shell isn't full, DD-RSH-CAM's gap can be far too wide: by 1 to 3 eV in the monoxides from MnO to NiO (Liu et al., 2020, J. Phys.: Condens. Matter 32, 015502). In our tests it is 0.7 eV too wide in TiO₂, whose shell is empty, and in LiCoO₂, whose cobalt has no moment, it is 6.5 eV where HSE06 gives 4.2.", "As the Fermi level rises through the gap, the defect's charge goes from +2 to 0, then −1. (+2/0) lies 1.88 eV above the valence-band top and 3.87 eV below the conduction-band bottom. It takes more than one electron at once (negative U), and there the charge +1 lies 0.42 eV higher. (0/−1) lies 5.04 eV above the valence-band top and 0.71 eV below the conduction-band bottom.", "Counting from the valence-band top, the study from r²SCAN's energies, in HSE06's gap of 4.5 eV, has (+2/0) at 0.82 eV. That puts (+2/0) 3.63 eV below HSE06's conduction-band bottom.", "At a charge of 0, it has 6 O at 2.07 to 2.72 Å, where Sr had 12 O at 2.61 to 3.01 Å (of which 6 O are now 3.30 to 3.56 Å away), and lies 0.8 Å off the site. At a charge of −1, with one unpaired electron and 80% of the atoms' spin on one W, it has 6 O at 2.07 to 2.72 Å, where Sr had 12 O at 2.61 to 3.01 Å (of which 6 O are now 3.31 to 3.61 Å away), and lies 0.8 Å off the site. At a charge of +2, it has 7 O at 2.08 to 2.92 Å, where Sr had 12 O at 2.61 to 3.01 Å (of which 5 O are now 2.99 to 3.48 Å away), and lies 0.7 Å off the site, and one O atom has moved 1.6 Å towards the defect's site, and two O have formed a bond of 1.51 Å.", "At a charge of −1, DD-RSH-CAM leaves a force of 1.8 eV/Å, net of any in the perfect cell, on an atom, so that state might gain up to some tenths of an eV by relaxing.", "In the study in r²SCAN, but for the move of the valence-band top to HSE06's, the last hole at a charge of +2 is bound hardly more deeply, if at all, than one that traps itself in the perfect crystal, which gains 0.57 eV with its self-interaction avoided. So it may belong or pass to the host, and that charge may not be stable. In the study in r²SCAN, the last electron at a charge of −1 is bound hardly more deeply, if at all, than one that traps itself in the perfect crystal, which gains 0.40 eV with its self-interaction avoided. So it may belong or pass to the host, and that charge may not be stable."]}, "run_times": {"this_property": ["Our DFT code, r²SCAN DFPT permittivity and Born charges with their ground state (10 atoms, 4×4×4 k-mesh, further k-points of its own for the field's response): 18 s on 4 vCPUs (AMD EPYC).", "Our DFT code, RPA@r²SCAN dielectric matrix at one q-point with its ground state (10 atoms, 4 k-points, 1,110 empty bands, 150 eV screening cutoff): 10 s on 16 vCPUs (AMD EPYC).", "Our DFT code, DD-RSH-CAM single point (10 atoms, 4×4×4 k-mesh): 18 s on 16 vCPUs (AMD EPYC).", "Our DFT code, DD-RSH-CAM's screened stand-in single point with band energies (10 atoms, 4×4×4 k-mesh, bands at 5 k-points): 45 s on 16 vCPUs (AMD EPYC).", "Our DFT code, HSE06 single point with band energies (10 atoms, 4×4×4 k-mesh, bands at 5 k-points): 20 s on 16 vCPUs (AMD EPYC).", "Our DFT code, r²SCAN single point with band energies (10 atoms, 6×6×6 k-mesh, bands at 4 k-points): 6 s on 4 vCPUs (AMD EPYC).", "Our DFT code, r²SCAN DFPT Γ-point phonons, permittivity and Born charges with their ground state (10 atoms, 4×4×4 k-mesh, further k-points of its own for the field's response): 9 s on 16 vCPUs (AMD EPYC).", "pydefect, finite-size charge corrections, 40 runs: 2 to 5 s each on 4 vCPUs (AMD EPYC), summing to 1.8 min.", "Its runs, timed or not, include those on the perfect crystal, and the semilocal search for the defect's structures."]}}